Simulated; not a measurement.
{"formula": "Sc2MgRh4Al", "space_group": "P4/mmm", "property": "optical response and colour of a metal", "method": {"name": "r²SCAN", "program": "dft", "known_error": "In our tests on 21 metals, its reflectance near 633 nm missed the measured one by 4 percentage points in the median, but by 19 to 28 in copper, TiN and AuAl₂, and in an earlier test by 38 in VN."}, "notes": ["The spectrum is that of independent particles, without local fields or spin–orbit coupling. The free electrons' damping isn't calculated, but taken as 0.1 eV. The transitions between bands are smeared by 0.1 eV, and their lifetimes, which would smooth peaks and dips, are left out.", "A reflectance is a flat surface's at normal incidence, and the colour is that of its mirror reflection in daylight. They and ε are means over polarisations. The film is free-standing and has that mean ε, and the sunlight is AM1.5G. The sphere is far smaller than the wavelength, and a value for a range is a mean over photon energy.", "The lowest plasmon is taken as the first energy at which ε₁ rises through zero with an ε₂ under 2, or under 5 if that zero is sharp. The strongest peak of energy loss can lie far higher. Over 8 eV ε₁ often grazes zero, so the plasmon can be many eV wide, and another zero could have counted. Its energy hasn't been tested against measurement."], "structure": {"cell": {"a": 4.408, "c": 6.255}, "sites": [["Sc", "1a", 0, 0, 0], ["Sc", "1d", 0.5, 0.5, 0.5], ["Mg", "1b", 0, 0, 0.5], ["Rh", "4i", 0, 0.5, 0.2424], ["Al", "1c", 0.5, 0.5, 0]], "relaxed_in": "r²SCAN", "starting_structure": "a calculated one from the Open Quantum Materials Database"}, "values": {"unscreened_plasma_energy_of_free_electrons_eV": 4.61, "polarisation_of_plasmon_and_onset": "none, as they are those of the mean ε", "lowest_plasmon_eV": 13.0, "interband_onset_eV": null, "reflectance_percent": {"450 nm": 41, "550 nm": 43, "633 nm": 61, "650 nm": 62}, "permittivity_at_633_nm": {"ε1": -7.6, "ε2": 14}, "interband_ε2": {"0.5 eV": 56, "0.75 eV": 49, "1 eV": 37, "1.25 eV": 33, "1.5 eV": 25, "2 eV": 13, "3 eV": 9.8, "5 eV": 12}, "plasmonic_quality_−ε1/ε2_at_633_nm": 0.54, "colour_CIELAB": {"L*": 75, "a*": 12, "b*": 7, "C*": 14}, "sunlight_absorbed_by_an_opaque_piece_percent": 41, "daylight_through_a_10_nm_film_percent": 39, "width_of_hyperbolic_range_eV": 0.0, "absorption_of_a_small_sphere_in_water_um2_per_um3": {"400 to 700 nm": 21, "700 to 1350 nm": 4.9}, "mean_interband_ε2_from_800_to_2500_nm": 41}, "ground_state": {"method": "r²SCAN", "program": "dft", "energy_above_hull_meV_per_atom": 3, "magnetic_order": "none"}, "notes_on_the_results": {"notes": ["The mean ε₁ first rises through zero at 2.30 eV, but with an ε₂ of 8.8 that is too damped to count as a plasmon. The lowest zero that is sharp, or has little loss, is the plasmon at 13.00 eV.", "Up to 8 eV, the mean ε₂ of the transitions between bands has local peaks of 63 at 0.6 eV and 15 at 4.2 eV. It is already over 1 at 0.3 eV, the lowest energy that is looked at, so no onset is given. A clear window, in which it stays under 1 just above the plasmon, is looked for only where the plasmon lies under 5 eV.", "Between 0.5 and 5 eV, a small sphere of it in water absorbs with its most prominent peak at 3.15 eV, where its cross-section for each volume is 29 μm² per μm³ and ε is 1.4 + 8.3i for the polarisation that absorbs most. By 5 eV that cross-section has risen further, to 44. The sphere's plasmon needs ε₁ near −3.5 and a small ε₂.", "From 2.23 eV to 2.34 eV, ε₁ is negative for one polarisation and positive for another. But to count as hyperbolic it has to be larger in size than ε₂ in both, and no such range is 0.05 eV wide. Within that stretch it comes nearest at 2.27 eV, where ε is −2.2 + 9.0i across c and 2.0 + 7.9i along c."]}, "run_times": {"this_property": ["r²SCAN single point with independent-particle optics (8 atoms, 490 k-points, 68 empty bands): 20 min on 4 vCPUs (AMD EPYC)."]}}